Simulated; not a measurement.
{"formula": "ScAuSi", "space_group": "P-6m2", "property": "Raman spectrum", "method": {"name": "harmonic modes at Γ, from force constants by perturbation theory in r²SCAN", "program": "The DFT code, with our own scripts for the modes and their symmetries", "known_error": "In our tests on 8 metals, half of 23 measured Raman lines were met within 2.1%, but three were 13 to 15% off."}, "notes": ["Only a few kinds of bond are examined in naming a mode's motion, so it may also stretch others.", "The lines' areas aren't calculated.", "The k-points can move a metal's low modes far: in our tests a denser mesh raised one by half in one metal, and made a large imaginary one real in another.", "The values leave out spin–orbit coupling."], "caution": "Some of these results are doubtful; see the notes after them.", "values": {"lines_allowed_by_symmetry": 7, "strongest_line_cm-1": null, "strongest_line_percent_of_area": null, "strongest_line_efficiency_1e-9_per_cm_per_sr": null, "total_efficiency_1e-9_per_cm_per_sr": null, "lines": [{"frequency_cm-1": 86, "symmetry": "E″", "kinetic_energy_and_motion": "Au 95%"}, {"frequency_cm-1": 111, "symmetry": "A1′", "kinetic_energy_and_motion": "Au 100%"}, {"frequency_cm-1": 172, "symmetry": "E′", "kinetic_energy_and_motion": "Sc 79%"}, {"frequency_cm-1": 205, "symmetry": "A1′", "kinetic_energy_and_motion": "Si 100%"}, {"frequency_cm-1": 215, "symmetry": "E′", "kinetic_energy_and_motion": "Sc 91%"}, {"frequency_cm-1": 320, "symmetry": "E″", "kinetic_energy_and_motion": "Si 95%; stretches Au–Si"}, {"frequency_cm-1": 323, "symmetry": "E′", "kinetic_energy_and_motion": "Si 83%; stretches Au–Si"}], "optical_modes_by_where_symmetry_allows_them": {"Raman": "2A1′ + 2E″", "infrared": "3A2″", "Raman and infrared": "3E′"}}, "structure": {"cell": {"a": 4.222, "c": 6.87}, "sites": [["Sc", "1a", 0, 0, 0], ["Sc", "1b", 0, 0, 0.5], ["Au", "2h", "1/3", "2/3", 0.2146], ["Si", "2i", "2/3", "1/3", 0.296]], "relaxed_in": "r²SCAN", "starting_structure": "a measured one from the Crystallography Open Database"}, "ground_state": {"method": "r²SCAN", "program": "dft", "energy_above_hull_meV_per_atom": 0, "magnetic_order": "none"}, "notes_on_the_results": {"notes": ["In r²SCAN the crystal has no gap, so any laser would be in resonance.", "A separate calculation of its harmonic spectrum, by frozen waves, found no imaginary mode at its own wavevectors.", "The remaining notes are on the crystal's structure and ground state.", "Spin–orbit coupling takes the ground state's density of states at the Fermi level from 0.12 to 0.15 per eV per atom."]}, "run_times": {"this_property": ["r²SCAN DFPT Γ-point phonons with their ground state (6 atoms, 1,008 k-points): 3.1 min on 16 vCPUs (AMD EPYC)."]}}